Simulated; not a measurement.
{"formula": "MgMoO4·H2O", "space_group": "P-1", "property": "large polarons", "method": {"name": "r²SCAN, by Fröhlich's model and Feynman's solution of it, from the band masses, the Born charges and the vibrations at Γ", "program": "dft", "known_error": "In our tests on six simple semiconductors and halides, the electrons' coupling lay within 20% of the value that follows from measurements in five (listed by Devreese, arXiv:cond-mat/0004497) and was half of it in CuCl (whose measured phonon we took from memory), and holes, edges of d or f bands and compounds of Pb, Bi or Po weren't tested."}, "notes": ["Masses are in electron masses, at the polar phonons' energy from each band edge, and α is the Fröhlich coupling. The model leaves out short-range forces, which can trap a carrier whatever its α.", "Here k is in the reciprocal vectors of the cell that is given.", "The remaining notes are on the crystal's structure and ground state.", "In a wide-gap oxide of Ti, V, Nb, Ta, Mo or W, the gap in r²SCAN is typically 0 to 15% below the measured edge of absorption, by our tests."], "caution": "Some of these results are doubtful; see the notes after them.", "values": {"electron_frohlich_coupling": 6.36, "electron_polaron_binding_meV": null, "electron_polaron_mass_m_e": null, "hole_frohlich_coupling": 8.6, "hole_polaron_binding_meV": null, "hole_polaron_mass_m_e": null, "mean_longitudinal_polar_phonon_meV": 73}, "structure": {"cell": {"a": 5.656, "b": 5.832, "c": 6.889, "alpha": 100.8, "beta": 95.12, "gamma": 106.34}, "sites": [["Mg", "2i", 0.1405, 0.2092, 0.1937], ["Mo", "2i", 0.2449, 0.3787, 0.7489], ["O", "2i", 0.1202, 0.1386, 0.8758], ["O", "2i", 0.1428, 0.2687, 0.4944], ["O", "2i", 0.1425, 0.6342, 0.8303], ["O", "2i", 0.4085, 0.0295, 0.2173], ["O", "2i", 0.4243, 0.5292, 0.2066], ["H", "2i", 0.3691, 0.8525, 0.1895], ["H", "2i", 0.424, 0.9057, 0.8126]], "relaxed_in": "r²SCAN", "starting_structure": "a measured one from the Crystallography Open Database"}, "ground_state": {"method": "r²SCAN", "program": "dft", "energy_above_hull_meV_per_atom": 0, "magnetic_order": "none"}, "notes_on_the_results": {"notes": ["ε∞ is 2.84 and ε₀ is 6.35, and 1/ε∞ − 1/ε₀, as a mean over directions, is 0.193. The longitudinal polar modes that screen most lie between 40 and 124 meV. One mean stands for them only roughly.", "Electrons, at the zone-boundary point k = (0.5, −0.5, 0): the conductivity mass is 4.7, and α uses ⟨√m⟩² = 5.5. Summed over the polar modes, α is 6.36, and with a mean phonon of 73 meV the length √(ħ/2mω) is 3.1 Å. The polaron is bound by 526 meV, and its mass is 170. With the band's anisotropy, the coupling is taken to add to the polaron's mass as α = 8.18 would in a round band. By direction and band, the masses run from about 2.3 to 17 or more, so one mass stands for them only roughly. The polaron's binding and mass count as no value, since so strongly coupled a carrier may well trap itself and hop, which a large polaron's model doesn't describe.", "Holes, at a point near k = (0.04, 0.16, −0.19): the conductivity mass is 8.3, and α uses ⟨√m⟩² = 10. Summed over the polar modes, α is 8.60, and with a mean phonon of 74 meV the length √(ħ/2mω) is 2.3 Å. The polaron is bound by 795 meV, and its mass is 960. With the band's anisotropy, the coupling is taken to add to the polaron's mass as α = 10.07 would in a round band. By direction and band, the masses run from about 5.3 to 38 or more, so one mass stands for them only roughly. The polaron's binding and mass count as no value, since so strongly coupled a carrier may well trap itself and hop, which a large polaron's model doesn't describe."]}, "run_times": {"this_property": ["r²SCAN DFPT Γ-point phonons, permittivity and Born charges with their ground state (18 atoms, 48 k-points, further k-points of its own for the field's response): 34 s on 16 vCPUs (AMD EPYC).", "r²SCAN single point with band energies, 2 runs (18 atoms, 48 k-points): 9 s (bands at 189 k-points) and 15 s (bands at 392 k-points) on 16 vCPUs (AMD EPYC).", "r²SCAN single point with band energies, 3 runs (18 atoms, 48 k-points): from 10 s (bands at 1 k-point) to 13 s (bands at 15 k-points) on 4 vCPUs (AMD EPYC), summing to 34 s.", "Together these used 18 vCPU-minutes."]}}